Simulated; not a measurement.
{"formula": "Ca2Zn5Ge3", "space_group": "P-4m2", "property": "electric field gradients and quadrupole couplings", "method": {"name": "r²SCAN", "program": "dft", "known_error": "In our tests on 74 crystals, 83 quadrupole couplings of various elements lay typically 10% from the measured ones, and within 25% four times in five, though small ones can be far off."}, "notes": ["The gradients are for atoms at rest. Vzz is the tensor's principal value of largest size. A coupling is the size of eQVzz/h, for the isotope's tabulated quadrupole moment Q (Stone, IAEA, INDC(NDS)-0833, 2021). A site's number counts its element's sites in the structure's order."], "caution": "Some of these results are doubtful; see the notes after them.", "structure": {"cell": {"a": 4.238, "c": 10.743}, "sites": [["Ca", "2g", 0, 0.5, 0.2425], ["Zn", "1a", 0, 0, 0], ["Zn", "1b", 0.5, 0.5, 0], ["Zn", "1c", 0.5, 0.5, 0.5], ["Zn", "2g", 0, 0.5, 0.8704], ["Ge", "1d", 0, 0, 0.5], ["Ge", "2g", 0, 0.5, 0.6404]], "relaxed_in": "r²SCAN", "starting_structure": "a calculated one from the Alexandria database"}, "values": {"sites": {"Ca": {"Vzz_1e21_V_per_m2": 0.97, "asymmetry": 0.05, "isotope": "43Ca", "quadrupole_coupling_size_MHz": 0.956, "highest_NQR_line_MHz": 0.205}, "Zn1": {"Vzz_1e21_V_per_m2": -2.77, "asymmetry": 0.0, "Vzz_axis": "along c", "isotope": "67Zn", "quadrupole_coupling_size_MHz": 8.17, "highest_NQR_line_MHz": 2.45}, "Zn2": {"Vzz_1e21_V_per_m2": -3.41, "asymmetry": 0.0, "Vzz_axis": "along c", "isotope": "67Zn", "quadrupole_coupling_size_MHz": 10.1, "highest_NQR_line_MHz": 3.02}, "Zn3": {"Vzz_1e21_V_per_m2": -2.41, "asymmetry": 0.0, "Vzz_axis": "along c", "isotope": "67Zn", "quadrupole_coupling_size_MHz": 7.1, "highest_NQR_line_MHz": 2.13}, "Zn4": {"Vzz_1e21_V_per_m2": 0.47, "asymmetry": 0.06, "Vzz_axis": "along c (towards a neighbouring Ge)", "isotope": "67Zn", "quadrupole_coupling_size_MHz": 1.39, "highest_NQR_line_MHz": 0.416}, "Ge1": {"Vzz_1e21_V_per_m2": -6.28, "asymmetry": 0.0, "isotope": "73Ge", "quadrupole_coupling_size_MHz": 29.8, "highest_NQR_line_MHz": 4.96}, "Ge2": {"Vzz_1e21_V_per_m2": 8.14, "asymmetry": 0.52, "isotope": "73Ge", "quadrupole_coupling_size_MHz": 38.6, "highest_NQR_line_MHz": 6.28}}}, "ground_state": {"method": "r²SCAN", "program": "dft", "energy_above_hull_meV_per_atom": 135, "magnetic_order": "none"}, "notes_on_the_results": {"notes": ["At Zn4, a coarser mesh of k-points changes the gradient by 6%.", "At Ca, Ge1 and Ge2, a coarser mesh of k-points may change the gradient by up to a quarter, or by 0.04 × 10²¹ V/m² where it is small.", "The remaining notes are on the crystal's structure and ground state.", "Another structure of this formula, one from Alexandria in space group Ibam, lies 125 meV per atom below the crystal."]}, "run_times": {"this_property": ["r²SCAN single point with electric field gradients (10 atoms, 1,960 k-points): 42 s on 16 vCPUs (Intel Xeon).", "r²SCAN single point with electric field gradients (10 atoms, 968 k-points): 69 s on 4 vCPUs (Intel Xeon).", "Together these used 16 vCPU-minutes."]}}